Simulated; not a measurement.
{"formula": "Ta2Nb5Co6", "space_group": "R-3m", "property": "orbital make-up of the electronic states", "method": {"name": "r²SCAN, with Löwdin's projections of the states", "program": "our DFT code", "known_error": "In our tests on 61 crystals, our DFT code and VASP agreed within 0.05 eV on a centre and 1 point on a share nine times in ten, but another choice of orbitals often changes a share by 10 to 60% of itself, and typically moves a centre by 0.1 eV, or by 0.3 for an early metal's d and 0.7 for a metal's p."}, "notes": ["Our DFT code projects the states on free atoms' orbitals, made orthogonal by Löwdin's method, and our own script averages over energy, so counts and shares are approximate.", "A shell's centre is the mean energy of the middle 80% of its filled states, over all its element's atoms, and its marks are the means around their 10% and 90% points. Its count includes its share of the bonds, so a formally empty shell has one too.", "Energies are from the Fermi level, and states are counted down to −12 eV, or −17 for Ta 5d and Nb 4d. A shell may have gaps between its marks, so its centre is a mean and needn't be a level. Weight in a distant band can pull a mark far out, and the centre too.", "Densities of states are of both spins, and are converged to about 5%, except beside narrow peaks and in dips. Those at the Fermi level are averaged over about 0.1 eV, so beside a steep edge they take in its tail.", "The rest of the states lies in shells that aren't named, such as most elements' outer s, or in no orbital, as between the atoms. Most metals' empty p shells aren't projected on, so their neighbours' counts and shares take in part of that weight.", "These states are calculated without spin–orbit coupling, which would split Ta 5d.", "The remaining notes are on the crystal's structure and ground state.", "r²SCAN puts the magnetic metals Cr, Fe and Co too low in energy beside many of their compounds, so one that has been made can seem unstable, most of all where that element is among its competing phases.", "r²SCAN can give a metal moments that are too large, or that the real one lacks, and can choose the wrong order."], "caution": "The crystal's structure or ground state is in some doubt; see the notes after the results.", "values": {"filled_shells": {"Ta 5d": {"electrons_per_atom": 4.0, "centre_eV": -2.36, "lower_mark_eV": -4.5, "upper_mark_eV": -0.5}, "Nb 4d": {"electrons_per_atom": 4.3, "centre_eV": -2.37, "lower_mark_eV": -4.5, "upper_mark_eV": -0.5}, "Co 3d": {"electrons_per_atom": 7.8, "centre_eV": -2.3, "lower_mark_eV": -3.9, "upper_mark_eV": -0.7}}, "states_at_the_fermi_level_per_eV_per_atom": 0.92, "mean_states_per_eV_per_atom_in_ranges_from_the_fermi_level": {"−1.5 to 0 eV": 1.22, "−0.3 to 0 eV": 0.97, "0 to 0.3 eV": 0.88, "0 to 1.5 eV": 0.92}, "shares_at_the_fermi_level_percent": {"Co 3d": 39, "Nb 4d": 36, "Ta 5d": 13, "the rest": 11}, "states_at_the_fermi_level_per_eV_per_atom_of_its_element": {"Ta 5d": 0.78, "Nb 4d": 0.87, "Co 3d": 0.78}}, "structure": {"cell": {"a": 4.966, "c": 26.127}, "sites": [["Ta", "6c", 0, 0, 0.1655], ["Nb", "3a", 0, 0, 0], ["Nb", "6c", 0, 0, 0.3462], ["Nb", "6c", 0, 0, 0.4508], ["Co", "18h", 0.1627, 0.8373, 0.7457]], "relaxed_in": "r²SCAN", "starting_structure": "a calculated one from the Open Quantum Materials Database"}, "ground_state": {"method": "r²SCAN", "program": "our DFT code", "energy_above_hull_meV_per_atom": 39, "magnetic_order": "antiferromagnetic", "kind_of_order_is_decided_in_this_method": false}, "notes_on_the_results": {"notes": ["Within 1.5 eV of the Fermi level the density of states, per eV and atom and averaged over about 0.1 eV, is highest (1.55) at −1.00 eV. Within 1.5 eV of the Fermi level it is lowest (0.79) at +0.45 eV.", "The remaining notes are on the crystal's structure and ground state.", "The magnetic order is undecided, since the lowest states are too close to rank with confidence.", "In its magnetic order, a distortion strains the crystal by up to 1.5% and shifts atoms by up to 0.01 Å, which is averaged out in the structure that is given."]}, "run_times": {"this_property": ["Our DFT code, r²SCAN single point with density of states (13 atoms, 9×9×9 k-mesh, 16×16×16 k-mesh for the density of states, spin-polarised): 21 min on 16 vCPUs (Intel Xeon)."]}}